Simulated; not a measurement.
{"formula": "CuScHfSe4", "space_group": "Imma", "property": "point defect", "of": {"defect": "Se vacancy", "site": ["Se", "8i", 0.2443, 0.25, 0.0062]}, "method": {"name": "HSE06 supercell at one k-point, with the atoms held where r²SCAN left them after a search in PBEsol, and corrected for its size", "program": "VASP 6.6.1, with our DFT code for the band gap and the permittivities, and pydefect 0.10.1 for the correction", "known_error": "Seven anion vacancies' levels were 0.5 eV from measured ones on average; those tests had no host whose gap r²SCAN closes."}, "notes": ["A shallow level's depth isn't the hybrid's own, since the model takes its mass and permittivity from the study in r²SCAN.", "The values leave out spin–orbit coupling.", "The remaining notes are on the crystal's structure and ground state.", "r²SCAN puts Cu's and Ag's filled d levels too high, so such a compound's gap is typically 0.6 to 1.1 eV too narrow, and can close."], "caution": "Some of these results are doubtful; see the notes after them.", "values": {"host_band_gap_eV": 0.59, "stable_charges": [2, 1, 0], "further_charges_may_be_stable": true, "transition_levels": [{"charges": "+2/+1", "above_valence_band_eV": 0.57, "below_conduction_band_eV": 0.02, "kind": "shallow donor"}, {"charges": "+1/0", "above_valence_band_eV": 0.59, "below_conduction_band_eV": 0.0, "kind": "shallow donor"}]}, "structure": {"cell": {"a": 7.692, "b": 7.707, "c": 10.906}, "sites": [["Cu", "4e", 0, 0.25, 0.6198], ["Sc", "4a", 0, 0, 0], ["Hf", "4c", 0.25, 0.25, 0.25], ["Se", "8h", 0, 0.0066, 0.2494], ["Se", "8i", 0.2443, 0.25, 0.0062]], "relaxed_in": "r²SCAN", "starting_structure": "a calculated one from the Alexandria database"}, "ground_state": {"method": "r²SCAN", "program": "our DFT code", "energy_above_hull_meV_per_atom": 0, "magnetic_order": "none"}, "notes_on_the_results": {"notes": ["Charges from +2 to 0 were calculated, in a supercell of 56 atoms whose images lie 10.9 Å apart. There, at one mean-value k-point, away from Γ, VASP relaxed six defect structures with PBEsol, and then, with r²SCAN, the best at each charge that the defect held. A relaxation stops, often at its first step in the second functional, once it is predicted to gain under 4 meV more in the first or 8 meV in the second, and that gain is counted. One that runs out of steps may have up to 50 meV left. The size correction (after Kumagai and Oba) uses a static permittivity of 19 to 32 by axis, from our DFT code's perturbation theory with r²SCAN. That functional gives this crystal next to no gap, so the permittivity is a rough one, from a coarse k-mesh that avoids the points of high symmetry. Of two sites it is on the one that is lowest at a charge of +2, by 0.14 eV in PBEsol. Its other charges were started only there, and on another site its levels may differ.", "VASP then ran HSE06 on two of the defect's structures and on the perfect cell, with the atoms held. Those are the states that were stable in r²SCAN or might become so, and the hybrid hasn't tested any other charge. The valence-band top is the perfect cell's highest level, moved by r²SCAN's step from its k-point to the true top, and the gap of 0.6 eV is HSE06's by our DFT code.", "As the Fermi level rises through the gap, the defect's charge goes from +2 to +1, then 0. (+2/+1) is shallow: no deeper state of its electron was found, and a hydrogen-like model with a calculated band mass of 0.2 free-electron masses binds it by roughly 0.019 eV. (+1/0) is shallow: no deeper state of its electron was found, and a hydrogen-like model with a calculated band mass of 0.2 free-electron masses binds it by under 0.01 eV. No negative state was found to be stable in the gap.", "Counting from the valence-band top, the study from r²SCAN's energies, in the same gap, has (+2/+1) shallow, about 0.019 eV from the conduction-band bottom by a hydrogen-like model; (+1/0) shallow, under 0.01 eV from the conduction-band bottom by a hydrogen-like model.", "At a charge of +2, its nearest Cu (at first 2.40 Å away) moves about 0.65 Å outwards, its nearest Hf (at first 2.66 Å away) moves about 0.4 Å outwards, and its 2 nearest Sc (at first 2.69 Å away) move about 0.3 Å outwards.", "In HSE06 some of the charge is in a band at a charge of +1, so that state is left out.", "No run was made at a negative charge, since the search stops where PBEsol shows no level of the defect's own for more electrons, so such a state isn't ruled out.", "These further numbers aren't settled. A state at a charge of +1 isn't counted, since some of the charge is in a band. If it is counted, then by HSE06's own states, at +2 and +1, (+2/+1) lies 0.33 eV inside the conduction band. The energy of so spread an electron depends on the cell. At its one k-point, the perfect crystal's lowest empty level lies 0.56 eV above the conduction-band bottom, and the electron gains up to 0.10 eV by exchange with itself.", "With so narrow a gap in r²SCAN the bands are far from parabolic, so the band mass is rough, and so is a shallow level's depth.", "In r²SCAN the crystal's bands meet or nearly do, so its step to the valence-band top is rough."]}, "run_times": {"this_property": ["Our DFT code, r²SCAN single point (14 atoms, 3×3×3 k-mesh): 18 s on 4 vCPUs (Intel Xeon).", "Our DFT code, HSE06 single point, 2 runs (14 atoms, 48 k-points): 1.9 to 3.6 min each on 16 vCPUs (Intel Xeon).", "Our DFT code, HSE06 single point with band energies (14 atoms, 48 k-points, bands at 4 k-points): 4.6 min on 16 vCPUs (Intel Xeon).", "Our DFT code, r²SCAN single point with band energies (14 atoms, 4×4×4 k-mesh, bands at 4 k-points): 27 s on 4 vCPUs (Intel Xeon).", "Our DFT code, r²SCAN DFPT permittivity and Born charges with their ground state (14 atoms, 3×3×3 k-mesh): 7.3 min on 16 vCPUs (Intel Xeon).", "Our DFT code, r²SCAN DFPT Γ-point phonons with their ground state (14 atoms, 3×3×3 k-mesh): 34 min on 16 vCPUs (Intel Xeon).", "pydefect, finite-size charge corrections, 7 runs: 2 to 3 s each on 4 vCPUs (AMD EPYC), summing to 18 s.", "Its runs, timed or not, include those on the perfect crystal, and the semilocal search for the defect's structures."]}}